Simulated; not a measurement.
{"formula": "K2CaZrSe4", "space_group": "P2/m", "property": "refractive index and optical absorption", "method": {"name": "r²SCAN+rVV10 by independent particles, moved to HSE06's gap, without excitons, local fields, phonons or spin–orbit coupling", "program": "dft", "known_error": "In our tests on 54 crystals with direct gaps over 1.2 eV, it missed the refractive index measured below the gap by 3% on average, while Abbe numbers were about a quarter too high, and absorption near the edge was often only half the measured."}, "notes": ["The onsets share the error of HSE06's gap. In our tests on 150 semiconductors to which it gave 1 to 4 eV, HSE06 missed the measured gap by 0.3 eV on average, and was up to about 1 eV too narrow in ionic ones."], "caution": "Some of these results are doubtful; see the notes after them.", "structure": {"cell": {"a": 7.179, "b": 4.081, "c": 7.855, "beta": 107.04}, "sites": [["K", "1a", 0, 0, 0], ["K", "1e", 0.5, 0.5, 0], ["Ca", "1f", 0, 0.5, 0.5], ["Zr", "1g", 0.5, 0, 0.5], ["Se", "2m", 0.2588, 0, 0.7048], ["Se", "2n", 0.2838, 0.5, 0.2986]], "relaxed_in": "r²SCAN+rVV10", "starting_structure": "a calculated one from the Alexandria database"}, "values": {"refractive_index_at_long_wavelengths": 2.44, "electronic_permittivity": 5.93, "refractive_index_at_589_nm": 2.7, "refractive_index_at_589_nm_by_polarisation": {"at 39° from c": 2.49, "along b": 2.78, "at 22° from a": 2.84}, "birefringence_at_long_wavelengths": 0.221, "birefringence_at_589_nm": 0.356, "abbe_number": null, "onset_of_direct_absorption_at_1_per_μm_eV": 1.74, "onset_above_band_gap_eV": 0.22, "onset_of_direct_absorption_at_10_per_μm_eV": 2.9, "direct_absorption_at_589_nm_per_μm": 2.5, "efficiency_of_an_ideal_solar_cell_0.5_μm_thick_by_direct_absorption_percent": 23.3}, "ground_state": {"method": "r²SCAN+rVV10", "program": "dft", "energy_above_hull_meV_per_atom": 22, "magnetic_order": "none"}, "notes_on_the_results": {"notes": ["Every transition is moved up by 0.47 eV, which makes the least direct gap 1.52 eV, as in HSE06. That is also its band gap.", "The transition across r²SCAN+rVV10's least direct gap, at Γ, is weak: its Kane energy 2|p|²/m is 0.17 eV, as a mean over polarisations. The first transition at that point whose mean Kane energy is 1 eV or more lies 1.20 eV higher.", "Some polarisation reaches 1 per μm at 1.57 eV, and at 2.71 eV all of them do, a spread of 1.14 eV. The first polarisation lies along b and the last at 22° from c, 90° apart. In between, the strongest absorption falls back to 1.9 per μm, at 2.42 eV.", "Up to 9 eV, the mean ε₂, smoothed by 0.1 eV, has peaks of 0.61 at 2.1 eV, 9.6 at 3.2 eV, 6.7 at 5.7 eV and 6.1 at 7.3 eV.", "Light of 589 nm lies above the direct gap, so the index there is the real part of a complex one, which we haven't tested and which can change fast with the wavelength. The mean index rises by 0.2794 from 656 to 486 nm, for an Abbe number of 6.1, which doesn't count, since the crystal absorbs at or near those wavelengths.", "Sunlight (AM1.5G) offers 28.5 mA/cm² above the band gap of 1.52 eV, of which a film 500 nm thick on a mirror, with no reflection at its front, absorbs 20.9. With only the radiative loss of a perfect absorber with that gap, a film's efficiency would be 23.3%.", "Spin–orbit coupling, which is left out, narrows the band gap by 0.06 eV, and may move the onsets by as much.", "The remaining notes are on the crystal's structure and ground state.", "The crystal lies 22 meV per atom above another structure of this formula, one from our own calculations in space group C2/c.", "At its size, the gap in r²SCAN+rVV10 is typically 20 to 40% too narrow, by our tests, and can be under half the real one."]}, "run_times": {"this_property": ["HSE06 single point with band energies (8 atoms, 72 k-points, bands at 3 k-points): 18 s on 16 vCPUs (AMD EPYC).", "r²SCAN+rVV10 single point with independent-particle optics (8 atoms, 80 k-points, 102 bands, k·p interpolation between the k-points): 61 s on 4 vCPUs (Intel Xeon).", "r²SCAN+rVV10 single point with independent-particle optics (8 atoms, 80 k-points, 1 k-point for the optics, 23 empty bands): 39 s on 4 vCPUs (Intel Xeon).", "Together these used 11 vCPU-minutes."]}}